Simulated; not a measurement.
{"formula": "C6H12MnN8O4", "space_group": "P-1", "property": "magnetic ordering temperature, exchange couplings and magnons", "method": {"name": "r²SCAN+rVV10 fit to collinear orders' energies, with a classical Monte Carlo", "program": "The DFT code and UppASD 6.0.2", "known_error": "On insulators in our tests, it came within a quarter of the measured ordering temperature for 8 of 17, and was mostly too high."}, "notes": ["The couplings are from the energies of collinear orders, with the relaxed crystal held. 14 runs were made, in cells of up to 62 atoms. The k-meshes have 18 to 27 points.", "The Curie–Weiss temperature is much rougher than an ordering temperature, and can have the wrong sign where couplings compete.", "A coupling's neighbours are the number of such pairs that an atom of its first site has, on average.", "With the same couplings, quantum spins S would have mean-field and Curie–Weiss temperatures (S + 1)/S times as large as these classical ones.", "For Cr, Mn, Fe and Ni, r²SCAN's couplings are about 1.2 to 2.2 times too strong (judging by Alaei et al., arXiv:2504.15764). Classical spins order too low, which partly hides that in the temperature.", "The remaining notes are on the crystal's structure and ground state.", "r²SCAN makes azides too stable beside N₂. So an azide can seem stable though the real one would release energy by giving off N₂.", "Without a U, the gap in r²SCAN+rVV10 of a compound with moments on an open d shell can be several times too narrow.", "r²SCAN+rVV10 can choose the wrong magnetic order, or give one to a crystal that really has none."], "caution": "Some of these results are doubtful; see the notes after them.", "values": {"neel_temperature_K": 17, "mean_field_temperature_K": 85, "curie_weiss_temperature_K": -86, "model_keeps_the_order": true, "magnon_bandwidth_meV": 8.8, "mean_spins_with_what_they_induce_μB": {"Mn": 5.0}, "chief_couplings": [{"pair": "Mn–Mn", "distance_Å": 7.5, "neighbours": 2, "spins": "opposed", "J_meV": -0.6}, {"pair": "Mn–Mn", "distance_Å": 8.19, "neighbours": 2, "spins": "opposed", "J_meV": -10.4}, {"pair": "Mn–Mn", "distance_Å": 8.19, "neighbours": 2, "spins": "parallel", "J_meV": -0.1}]}, "structure": {"cell": {"a": 5.418, "b": 8.188, "c": 7.5, "alpha": 62.84, "beta": 88.95, "gamma": 87.11}, "sites": [["Mn", "1a", 0, 0, 0], ["C", "2i", 0.1612, 0.5067, 0.3516], ["C", "2i", 0.212, 0.3966, 0.5508], ["C", "2i", 0.3227, 0.5142, 0.1875], ["O", "2i", 0.1075, 0.2774, 0.8844], ["O", "2i", 0.2807, 0.9152, 0.2263], ["N", "2i", 0.0543, 0.388, 0.697], ["N", "2i", 0.1647, 0.7962, 0.6227], ["N", "2i", 0.2099, 0.8784, 0.7086], ["N", "2i", 0.2562, 0.9608, 0.7983], ["H", "2i", 0.3828, 0.6537, 0.0966], ["H", "2i", 0.2322, 0.8823, 0.3655], ["H", "2i", 0.2205, 0.4749, 0.0896], ["H", "2i", 0.3778, 0.3088, 0.602], ["H", "2i", 0.4413, -0.0262, 0.2049], ["H", "2i", 0.4841, 0.421, 0.2489]], "relaxed_in": "r²SCAN+rVV10", "starting_structure": "a measured one from the Crystallography Open Database"}, "ground_state": {"method": "r²SCAN+rVV10", "program": "dft", "energy_above_hull_meV_per_atom": 356, "magnetic_order": "antiferromagnetic"}, "notes_on_the_results": {"notes": ["They are fitted to E = −Σ J e·e over pairs of unit vectors, so a positive J favours parallel spins. There are 5 couplings, out to 9.2 Å, which take in those of longer bonds. Of the couplings, 2 are too small to tell from none, and taken as none. The fit misses the energies by 0.11 meV per spin, where those energies span 22 meV per spin.", "All of one atom's couplings add up to: Mn +21.8 meV. In such a sum each counts as positive where it favours this order. In the model, parallel spins lie 22 meV per spin above this order, with the structure held.", "In the model this order is stable against every small turn, so no spiral, canting or other order lies lower.", "In one direction its order has next to no stiffness, since its layers or chains are hardly coupled or since couplings cancel, and a lone layer or chain of such spins never quite orders. So the Monte Carlo's figure is only an estimate: the temperature at which the order spreads across the finite sample that was simulated, or across one of its layers. Whether and where the real crystal orders would depend on its anisotropy and on quantum fluctuations, which are left out.", "The magnons are from linear spin-wave theory without anisotropy, and long waves travel at 11 km/s in the fastest direction. The long waves' speed in the slowest direction couldn't be settled. But the long waves depend too much on distant couplings for that to be given as a value.", "The remaining notes are on the crystal's structure and ground state.", "The crystal's relaxation moved far from the starting structure.", "Its volume ends 5% smaller than in the measured structure from which it began. The calculation leaves out thermal and zero-point expansion."]}, "run_times": {"this_property": ["r²SCAN+rVV10 single point, 14 runs (62 atoms, spin-polarised): from 10 s (18 k-points) to 22 s (20 k-points) on 16 vCPUs (AMD EPYC), summing to 3.9 min.", "UppASD, classical Heisenberg Monte Carlo temperature scan with the model's ground state and spin waves (2 spins and 6 couplings per cell, supercells of some thousands of spins): 21 s on 16 vCPUs (AMD EPYC).", "Together these used 68 vCPU-minutes."]}}